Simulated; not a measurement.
{"material": "amorphous Al₅₃B₃₉Li₈ oxide", "family": "silicate glasses and oxynitrides", "design": {"base": "Al", "second": "B", "second_percent": 39, "third": "Li", "third_percent": 8, "fourth": null, "fourth_percent": 0, "nitrogen": 0}, "nominal_atomic_percent": {"Al": 21.9, "B": 16.12, "Li": 3.31, "O": 58.68}, "method": "One cell of this glass, which learned potentials quenched from the melt and DFT then relaxed. One cell's values scatter about the glass's. Springs kept the hot anions from pairing. So fast a quench leaves more disorder than a real glass has, and the composition may really crystallise or unmix. VASP then calculated the cells in r²SCAN+rVV10 at one k-point, without spin. A cell counts as relaxed if no force is over 0.15 eV/Å. A learned potential proposes how the ions follow a strain or a field, and directions in which it slides are pinned. That can leave one cell's modulus a fifth too high. The moduli are Voigt's averages, an upper bound. Neighbours are counted within 1.32 times the cation's usual distance to its three nearest anions, and their means are over the cations. The mean bond length averages each kind of bond's median. The formation energy is from the elements' crystals and molecules, whose runs had their own cutoff and k-meshes, with no correction. The electrons' responses are plain r²SCAN's. The spectrum is of independent electrons on a finer mesh, with the empty bands raised by HSE06's shift. Tauc's line is fitted where α is 30,000 to 200,000 per cm, and no gap is given where it ends well below the cells' lowest transitions. The index is at 633 nm, from ε∞ in a finite field, with that spectrum's dispersion.", "check_against_measurements": {"summary": "Against measurements on dense films and bulk glasses of oxides and oxynitrides, this method's mean error, and its root-mean-square error in a change, were: density 1% low and 5% (45 cases); Young's modulus 18% low and 21% (29 cases); index 1% high and 3% (34 cases); dielectric constant κ 3% low and 37% (76 cases); Tauc gap 13% low and 23% (31 cases, and 1 with no value). Over amorphous materials of all sorts, they were 1% high and 2% for 50 bond lengths, and 1% high and 13% for 53 coordination numbers. No formation energy or thermal conductivity was compared.", "properties": {"density": {"bar": "met", "least_change_taken_as_resolved": "12%"}, "Young's modulus": {"bar": "missed, with an error in a change of 21% (23% among films), against a bar of 11% and 64% for predicting no change", "least_change_taken_as_resolved": "26%"}, "refractive index": {"bar": "missed, with an error in a change of 4.1% among films, against a bar of 3.5% and 19% for predicting no change", "least_change_taken_as_resolved": "7%"}, "dielectric constant κ": {"bar": "missed, with an error in a change of 37% (45% among films), against a bar of 15% and 90% for predicting no change", "least_change_taken_as_resolved": "57%"}, "Tauc gap": {"bar": "missed, with an error in a change of 23%, against a bar of 9% and 39% for predicting no change", "least_change_taken_as_resolved": "26%"}, "mean bond length": {"bar": "missed, with an error in a change of 2.7% among films, against a bar of 2% and 22% for predicting no change", "least_change_taken_as_resolved": "4%"}, "mean coordination number": {"bar": "missed, with an error in a change of 13% (15% among films), against a bar of 10% and 69% for predicting no change", "least_change_taken_as_resolved": "17%"}}}, "atoms_in_the_cell": {"Al": 21, "B": 16, "Li": 3, "O": 57}, "density_g_per_cm3": 2.55, "youngs_modulus_gpa": 81.626, "mean_coordination": 3.8, "mean_bond_length_angstrom": 1.676, "formation_energy_ev_per_atom": -2.89, "static_dielectric_constant": 6.595, "refractive_index": 1.586, "tauc_gap_ev": 6.326, "bulk_modulus_gpa": 61.355, "shear_modulus_gpa": 31.928, "electronic_dielectric_constant": 2.483, "hse06_gap_between_levels_at_gamma_ev": 5.822, "failures": [], "structure_from_the_learned_potential": {"cubic_cell_side_angstrom": 10.293, "positions_angstrom": {"Al": [[8.794, 8.129, 6.862], [1.363, 5.812, 9.718], [5.069, 7.157, 1.526], [7.507, 8.232, 1.919], [6.996, 5.538, 7.051], [5.88, 4.805, 10.02], [5.085, 0.084, 2.137], [9.608, 9.179, 3.572], [3.174, 5.22, 1.706], [0.63, 1.762, 4.641], [7.501, 5.062, 2.29], [3.707, 9.235, 4.443], [1.042, 7.918, 5.795], [1.961, 0.053, 1.773], [7.855, 1.056, 3.373], [5.809, 1.07, 5.218], [8.797, 4.055, 9.87], [5.943, 8.425, 6.192], [8.795, 1.523, 0.464], [3.151, 1.654, 6.036], [1.874, 7.725, 2.811]], "B": [[9.807, 6.395, 2.69], [6.634, 2.355, 9.17], [7.56, 3.515, 4.71], [2.944, 3.698, 4.2], [5.366, 7.224, 8.91], [2.16, 8.5, 9.866], [4.826, 3.883, 5.779], [1.971, 1.856, 8.521], [1.08, 0.105, 7.115], [5.09, 0.612, 9.597], [9.279, 5.856, 8.44], [1.257, 5.375, 6.966], [1.066, 2.34, 0.483], [9.69, 4.063, 5.695], [8.49, 9.195, 9.648], [4.011, 8.953, 8.481]], "Li": [[7.423, 0.305, 7.667], [0.745, 4.394, 2.376], [3.492, 6.458, 5.24]], "O": [[7.895, 8.284, 0.158], [9.241, 5.198, 2.399], [2.237, 8.263, 4.53], [8.298, 4.32, 5.698], [2.866, 2.269, 7.618], [4.248, 10.237, 8.751], [9.115, 7.563, 2.685], [7.424, 4.586, 0.573], [1.453, 7.447, 0.029], [4.086, 0.254, 5.522], [4.934, 7.604, 10.093], [0.205, 4.463, 6.724], [4.901, 0.856, 0.594], [5.923, 0.863, 3.463], [2.854, 8.314, 8.645], [5.716, 4.709, 6.292], [7.455, 2.145, 4.935], [9.66, 8.327, 5.253], [1.592, 6.276, 5.99], [9.902, 5.454, 9.611], [8.001, 2.488, 9.365], [9.703, 0.694, 4.015], [7.002, 4.123, 3.665], [0.881, 9.194, 2.583], [8.203, 5.003, 8.255], [5.943, 6.02, 8.638], [1.417, 0.793, 5.931], [6.257, 1.047, 8.957], [0.908, 9.077, 7.103], [4.86, 2.508, 5.846], [6.674, 6.604, 2.159], [7.996, 9.608, 2.97], [5.71, 8.778, 1.953], [10.052, 2.856, 0.285], [9.674, 6.846, 7.662], [1.837, 4.838, 0.736], [7.249, 7.227, 6.474], [2.355, 9.622, 0.275], [3.438, 10.045, 2.829], [9.143, 10.273, 10.173], [1.894, 5.354, 8.141], [4.757, 5.262, 0.97], [5.744, 3.334, 9.138], [1.289, 1.67, 1.659], [2.403, 2.487, 4.592], [6.628, 10.03, 6.095], [3.753, 4.43, 5.076], [2.697, 4.178, 3.004], [8.031, 1.923, 1.907], [5.078, 8.155, 7.849], [10.15, 3.313, 4.675], [4.799, 7.982, 4.989], [8.372, 9.141, 8.233], [3.398, 6.96, 2.266], [1.043, 0.847, 8.261], [1.979, 2.378, 9.783], [0.839, 6.363, 3.013]]}}, "structure_relaxed_by_dft": {"cubic_cell_side_angstrom": 10.289, "positions_angstrom": {"Al": [[8.782, 8.129, 6.853], [1.358, 5.799, 9.728], [5.065, 7.159, 1.522], [7.495, 8.227, 1.926], [7.011, 5.526, 7.032], [5.87, 4.812, 9.999], [5.079, 0.092, 2.134], [9.598, 9.174, 3.569], [3.17, 5.214, 1.702], [0.638, 1.757, 4.631], [7.475, 5.051, 2.287], [3.707, 9.223, 4.438], [1.044, 7.912, 5.802], [1.954, 0.052, 1.776], [7.86, 1.059, 3.373], [5.811, 1.061, 5.217], [8.792, 4.062, 9.868], [5.944, 8.412, 6.181], [8.801, 1.533, 0.464], [3.155, 1.643, 6.034], [1.869, 7.715, 2.824]], "B": [[9.787, 6.388, 2.699], [6.632, 2.358, 9.159], [7.551, 3.518, 4.708], [2.946, 3.696, 4.208], [5.372, 7.224, 8.899], [2.145, 8.503, 9.854], [4.828, 3.873, 5.789], [1.988, 1.869, 8.524], [1.078, 0.114, 7.122], [5.091, 0.613, 9.586], [9.277, 5.86, 8.43], [1.278, 5.364, 6.976], [1.077, 2.361, 0.489], [9.693, 4.067, 5.688], [8.482, 9.186, 9.65], [4.002, 8.949, 8.462]], "Li": [[7.451, 0.327, 7.644], [0.733, 4.392, 2.412], [3.506, 6.44, 5.248]], "O": [[7.886, 8.274, 0.167], [9.219, 5.187, 2.409], [2.233, 8.265, 4.533], [8.297, 4.333, 5.687], [2.885, 2.272, 7.613], [4.242, 10.227, 8.75], [9.099, 7.561, 2.686], [7.41, 4.595, 0.565], [1.449, 7.439, 0.019], [4.085, 0.238, 5.524], [4.937, 7.602, 10.083], [0.215, 4.469, 6.713], [4.915, 0.862, 0.592], [5.923, 0.864, 3.462], [2.843, 8.313, 8.627], [5.726, 4.689, 6.303], [7.461, 2.145, 4.939], [9.661, 8.324, 5.25], [1.621, 6.285, 6.017], [9.894, 5.465, 9.61], [8.0, 2.492, 9.368], [9.697, 0.69, 4.017], [6.975, 4.127, 3.671], [0.878, 9.185, 2.585], [8.21, 4.99, 8.238], [5.956, 6.021, 8.622], [1.413, 0.8, 5.932], [6.257, 1.048, 8.937], [0.905, 9.081, 7.102], [4.861, 2.493, 5.831], [6.658, 6.601, 2.177], [7.985, 9.608, 2.969], [5.702, 8.781, 1.95], [10.054, 2.865, 0.273], [9.672, 6.851, 7.648], [1.816, 4.823, 0.756], [7.25, 7.218, 6.46], [2.332, 9.626, 0.271], [3.43, 10.044, 2.829], [9.133, 10.273, 10.177], [1.899, 5.321, 8.162], [4.746, 5.259, 0.958], [5.743, 3.338, 9.121], [1.291, 1.675, 1.662], [2.405, 2.478, 4.592], [6.64, 10.015, 6.078], [3.741, 4.426, 5.101], [2.713, 4.18, 3.01], [8.038, 1.939, 1.911], [5.077, 8.155, 7.832], [10.148, 3.305, 4.67], [4.801, 7.969, 4.976], [8.37, 9.137, 8.23], [3.387, 6.958, 2.256], [1.049, 0.86, 8.268], [1.993, 2.394, 9.783], [0.825, 6.36, 3.034]]}}, "run_times": ["melt and quench on the learned potential PET-MAD-S 1.6 (with VASP's single points, to correct its pressure), 6 runs (97 to 102 atoms): 5,328 to 11,191 s each on 4 vCPUs (AMD EPYC).", "r²SCAN+rVV10 relaxation in VASP, 6 runs (97 to 102 atoms): 244 to 398 s each on 16 vCPUs (AMD EPYC, Intel Xeon).", "r²SCAN response to a field in VASP, 4 runs (97 to 102 atoms): 649 to 1,079 s each on 16 vCPUs (AMD EPYC).", "r²SCAN+rVV10 force constants in VASP, 4 runs (97 to 102 atoms): 306 to 561 s each on 16 vCPUs (AMD EPYC, Intel Xeon).", "r²SCAN+rVV10 elastic constants in VASP, 6 runs (97 to 102 atoms): 533 to 837 s each on 16 vCPUs (AMD EPYC, Intel Xeon).", "HSE06 levels in VASP, 4 runs (97 to 102 atoms): 81 to 112 s each on 16 vCPUs (AMD EPYC, Intel Xeon).", "r²SCAN optical spectrum in VASP, 4 runs (97 to 102 atoms): 265 to 402 s each on 16 vCPUs (AMD EPYC, Intel Xeon)."]}